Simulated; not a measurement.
{"formula": "UOICl", "space_group": "R3m", "property": "one free layer's structure and bands, and the energy to peel it off the crystal", "method": {"name": "r²SCAN+rVV10, with HSE06 for the gap that is marked so", "program": "dft", "known_error": "Layers with moments or a Hubbard U are all but untested against measurement, and in our tests of r²SCAN+rVV10 on others its exfoliation energies lay within the wide scatter of measurements for three crystals and 35% under the one measurement for a fourth, the gaps of 11 monolayers were on average a fifth narrower than tunnelling spectra give on a substrate (which itself narrows them), and the ionisation energies of three dichalcogenides were within 0.15 eV of the usual values on a substrate, so that with the narrow gaps their affinities came out 0.4 to 0.6 eV too large, while wide-gap BN's ionisation energy was 1.5 eV too small. Those tests were all without HSE06."}, "notes": ["X lies along the layer's a, and Y along its b.", "The f electrons may fill other orbitals in each run in HSE06 or with spin–orbit coupling, which isn't checked, so those gaps are less sure.", "The layer is polar, so its ionisation energies and affinities are for its lower face and then its upper one, by the heights in its structure.", "The layer's other figures leave out spin–orbit coupling.", "The free layer keeps the order of spins that it has within the crystal, and no other was tried.", "The crystal's spins or orbitals distort it. The bulk structure given here averages that out, but the layer keeps it, and its strain and contacts are counted from the distorted crystal.", "The shortest contact between the crystal's layers is I–Cl.", "The layer was relaxed with about 14 Å of vacuum between its images, keeping its symmetry, and wasn't tested for distortions or unstable vibrations. Its cell is converged to about 0.3% by its stress, with any steps made between relaxations in fixed cells.", "The space group and the ground state are the bulk crystal's, as are the sizes of the errors in the later notes, though their warnings about the method hold for the layer too.", "The remaining notes are on the crystal's structure and ground state.", "A partly filled 5f shell has several states in r²SCAN, and a calculation can end in one that is up to 0.1 eV per atom above the lowest, with another gap and another ranking of the magnetic orders.", "The ground state's moments on uranium are the spins alone, without the orbital moments that spin–orbit coupling brings. The real moments on uranium, and their order, may be quite different, or they may vanish.", "r²SCAN puts the filled 5f levels of uranium too high and the empty ones too low, so the real gap may be much wider than r²SCAN's, as it was by 1.5 to 2 eV in our tests of three dioxides.", "The ground state's two gaps alone don't show whether spin–orbit coupling has inverted the bands.", "With spin–orbit coupling a gap in r²SCAN+rVV10 is usually too narrow, unless the bands are inverted, so it needn't be nearer the real one than the gap without.", "r²SCAN+rVV10 can choose the wrong magnetic order, or give one to a crystal that really has none."], "caution": "Some of these results are doubtful; see the notes after them.", "structure": {"free_layer": {"layer_group_in_its_standard_setting": "pb11", "cell": {"a": 3.888, "b": 6.873, "gamma": 90.0}, "columns": ["element", "x", "y", "height_Å", "moment_within_its_sphere_μB"], "atoms": [["U", 0.2673, 0.0864, -0.245, 1.6], ["U", 0.7327, 0.5864, -0.245, 1.6], ["O", 0.2669, 0.7405, -0.232, -0.05], ["O", 0.7331, 0.2405, -0.232, -0.05], ["I", 0.2378, 0.4099, 2.094, -0.02], ["I", 0.7621, 0.9099, 2.094, -0.02], ["Cl", 0.2304, 0.4136, -2.094, -0.02], ["Cl", 0.7696, 0.9136, -2.094, -0.02]], "relaxed_in": "r²SCAN+rVV10"}, "bulk_crystal": {"cell": {"a": 3.928, "c": 22.156}, "sites": [["U", "3a", 0, 0, 0], ["O", "3a", 0, 0, 0.3338], ["I", "3a", 0, 0, 0.772], ["Cl", "3a", 0, 0, 0.5832]], "relaxed_in": "r²SCAN+rVV10", "starting_structure": "a calculated one from the Alexandria database"}}, "values": {"exfoliation_energy_meV_per_Å2": 14.8, "exfoliation_energy_meV_per_atom": 49, "exfoliation_energy_from_a_better_stacking_meV_per_Å2": 15.0, "layer_band_gap_eV": 0.52, "layer_gap_is_direct": null, "layer_least_direct_gap_within_one_spin_eV": 0.58, "layer_least_direct_gap_at": "a point 0.4 of the way from Γ to X", "layer_band_gap_hse06_eV": 1.96, "layer_band_gap_with_spin_orbit_eV": 0.24, "layer_ionisation_energy_eV": [5.69, 5.6], "layer_electron_affinity_eV": [5.17, 5.08], "layer_step_in_vacuum_level_eV": 0.09, "layer_magnetic_order": "ferromagnetic", "layer_net_moment_μB_per_formula_unit": 2.0, "layer_thickness_between_outermost_nuclei_Å": 4.19, "layer_strain_when_freed_percent": 0.0, "layer_spacing_in_the_crystal_Å": 7.39, "shortest_contact_between_layers_Å": 3.87}, "ground_state": {"method": "r²SCAN+rVV10", "program": "dft", "energy_above_hull_meV_per_atom": 35, "magnetic_order": "ferromagnetic", "kind_of_order_is_decided_in_this_method": false}, "notes_on_the_results": {"notes": ["By an estimate from runs of rigid layers, the crystal would gain 0.3 meV/Å² by sliding its layers to another stacking.", "The layer's gap comes out indirect, with its valence top at Γ and its conduction bottom at a point 0.4 of the way from Γ to X, but by under 0.1 eV, too little for the method to settle.", "In HSE06, by the DFT code, at the same positions and without spin–orbit coupling or a dipole correction, the layer's gap is 1.96 eV. The crystal's gap in HSE06 is 1.95 eV.", "In the DFT code's r²SCAN+rVV10, with no dipole correction, the layer's gap is 0.24 eV with spin–orbit coupling and 0.52 eV without. The gaps alone don't show whether it has inverted the bands. The run with the coupling was started with the spins along the layer's normal.", "The layer keeps about the crystal's gap, which suggests that its f electrons fill the same orbitals. If they don't, the exfoliation energy may be far off.", "The remaining notes are on the crystal's structure and ground state.", "The magnetic order is undecided, since an order that lay near or below parallel spins in rougher runs has no final run on this structure.", "A distortion to a lower symmetry strains the crystal by up to 1.2% and shifts atoms by up to 0.08 Å, which is averaged out in the structure that is given."]}, "run_times": {"this_property": ["r²SCAN+rVV10 single point, 8 runs (16 atoms, spin-polarised): from 30 s (20 k-points, cell with vacuum) to 2.1 min (100 k-points) on 16 vCPUs (Intel Xeon), summing to 8.9 min.", "r²SCAN+rVV10 single point (8 atoms, 40 k-points, spin-polarised, cell with vacuum): 57 s on 4 vCPUs (Intel Xeon).", "r²SCAN+rVV10 relaxation in a fixed cell (16 atoms, 20 k-points, spin-polarised, cell with vacuum, 4 steps): 62 s on 16 vCPUs (Intel Xeon).", "r²SCAN+rVV10 single point with band energies, 7 runs (8 atoms, spin-polarised): from 16 s (40 k-points, bands at 8 k-points, cell with vacuum) to 44 s (40 k-points, bands at 28 k-points, cell with vacuum) on 16 vCPUs (Intel Xeon), summing to 3.3 min.", "HSE06 single point with band energies, 4 runs (8 atoms, bands at 3 k-points, spin-polarised): from 4.5 min (48 k-points) to 11 min (18 k-points) on 16 vCPUs, summing to 34 min.", "PBEsol+U single point, 4 runs (8 atoms, spin-polarised): from 16 s (12 k-points) to 2.5 min (8 k-points, cell with vacuum) on 4 vCPUs (Intel Xeon), summing to 4.8 min.", "PBEsol+U search for the lowest filling of the orbitals, 2 runs (8 atoms, spin-polarised, light settings): 2.5 min (12 k-points) and 3.4 min (8 k-points, cell with vacuum) on 4 vCPUs (Intel Xeon).", "r²SCAN+rVV10+SOC single point with band energies, 2 runs (8 atoms, 30 k-points): 52 s (bands at 19 k-points) and 1.9 min (with a search for the band edges over many further k-points) on 16 vCPUs (Intel Xeon).", "Together these used 14 vCPU-hours."]}}